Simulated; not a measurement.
{"formula": "Hf2RhAs", "space_group": "P2_1/m", "property": "optical response and colour of a metal", "method": {"name": "r²SCAN", "program": "dft", "known_error": "In our tests on 21 metals, its reflectance near 633 nm missed the measured one by 4 percentage points in the median, but by 19 to 28 in copper, TiN and AuAl₂, and in an earlier test by 38 in VN."}, "notes": ["The spectrum is that of independent particles, without local fields or spin–orbit coupling. The free electrons' damping isn't calculated, but taken as 0.1 eV. The transitions between bands are smeared by 0.1 eV, and their lifetimes, which would smooth peaks and dips, are left out.", "A reflectance is a flat surface's at normal incidence, and the colour is that of its mirror reflection in daylight. They and ε are means over polarisations. The film is free-standing and has that mean ε, and the sunlight is AM1.5G. The sphere is far smaller than the wavelength, and a value for a range is a mean over photon energy.", "The lowest plasmon is taken as the first energy at which ε₁ rises through zero with an ε₂ under 2, or under 5 if that zero is sharp. The strongest peak of energy loss can lie far higher. Over 8 eV ε₁ often grazes zero, so the plasmon can be many eV wide, and another zero could have counted. Its energy hasn't been tested against measurement."], "values": {"unscreened_plasma_energy_of_free_electrons_eV": 3.59, "least_unscreened_plasma_energy_over_polarisations_eV": 3.14, "polarisation_of_plasmon_and_onset": "in the direction in which the crystal conducts best", "lowest_plasmon_eV": 18.04, "interband_onset_eV": null, "reflectance_percent": {"450 nm": 42, "550 nm": 45, "633 nm": 45, "650 nm": 45}, "permittivity_at_633_nm": {"ε1": 5.5, "ε2": 16}, "interband_ε2": {"0.5 eV": 52, "0.75 eV": 29, "1 eV": 24, "1.25 eV": 25, "1.5 eV": 20, "2 eV": 16, "3 eV": 13, "5 eV": 12}, "colour_CIELAB": {"L*": 73, "a*": 0, "b*": 3, "C*": 3}, "sunlight_absorbed_by_an_opaque_piece_percent": 49, "daylight_through_a_10_nm_film_percent": 29, "width_of_hyperbolic_range_eV": 0.0, "absorption_of_a_small_sphere_in_water_um2_per_um3": {"400 to 700 nm": 13, "700 to 1350 nm": 6.4}, "mean_interband_ε2_from_800_to_2500_nm": 27}, "structure": {"cell": {"a": 5.378, "b": 3.804, "c": 7.645, "beta": 109.76}, "sites": [["Hf", "2e", 0.1952, 0.25, 0.4173], ["Hf", "2e", 0.7331, 0.25, 0.9363], ["Rh", "2e", 0.13, 0.25, 0.7961], ["As", "2e", 0.6152, 0.25, 0.2994]], "relaxed_in": "r²SCAN", "starting_structure": "a calculated one from the Alexandria database"}, "ground_state": {"method": "r²SCAN", "program": "dft", "energy_above_hull_meV_per_atom": 93, "magnetic_order": "none"}, "notes_on_the_results": {"notes": ["The free electrons' plasma energy is 3.59 eV (4.1 at 49° from a, 3.5 along b and 3.1 at 29° from c). The plasmon is given for light polarised in the direction in which the crystal conducts best. That polarisation's ε₁ first rises through zero at 1.05 eV, but with an ε₂ of 18 that is too damped to count as a plasmon. The lowest zero that is sharp, or has little loss, is the plasmon at 18.04 eV.", "For light polarised in the direction in which the crystal conducts best, the ε₂ of the transitions between bands is already over 1 at 0.3 eV, the lowest energy that is looked at, so no onset is given. A clear window, in which it stays under 1 just above the plasmon, is looked for only where the plasmon lies under 5 eV.", "At 633 nm, depending on the polarisation, the reflectance runs from 39 to 48%, a contrast of 9 points.", "The absorption of a small sphere of it in water has no strong, clear peak between 0.5 and 5 eV, but rises to 42 μm² per μm³ by 5 eV. The sphere's plasmon needs ε₁ near −3.5 and a small ε₂.", "From 4.31 eV to 5.59 eV, ε₁ is negative for one polarisation and positive for another, and that is the widest of several such stretches. But to count as hyperbolic it has to be larger in size than ε₂ in both, and no such range is 0.05 eV wide. Within that stretch it comes nearest at 4.69 eV, where ε is −2.2 + 13i along b and 2.1 + 13i nearly perpendicular to the bc plane."]}, "run_times": {"this_property": ["r²SCAN single point with independent-particle optics (8 atoms, 420 k-points, 210-point k-mesh for the optics, 160 bands, k·p interpolation between the k-points): 3.2 min on 4 vCPUs (Intel Xeon)."]}}